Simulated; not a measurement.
{"formula": "Lu2Si2O7", "space_group": "C2/m", "property": "vacancy", "of": {"defect": "Si vacancy", "charge": 0}, "method": {"name": "r²SCAN supercell, relaxed in a fixed cell", "program": "dft", "known_error": "In 25 pure metals the vacancy's energy was 0.3 eV from the measured one on average and up to 1.1 eV off, and five vacancies other than O's in compounds with a gap were 0.2 to 1.1 eV too low; no alloy or metallic compound was checked, and of magnetic compounds only two oxides, whose O vacancies were 0.3 and 0.9 eV too high."}, "notes": ["Those differ slightly, which adds to the error of any difference between the runs, and can by itself fail a check.", "It is in a supercell of 88 atoms that repeats every 10.4 Å.", "In the compound the chemical potential of Si is at most its element's, and wherever it is lower, the vacancy costs less by as much.", "Only the neutral defect was calculated, though in a crystal with a gap a charged one may cost less.", "The remaining notes are on the crystal's structure and ground state.", "The gap in r²SCAN is typically 20 to 30% too narrow, by our tests."], "caution": "Some of these results are doubtful; see the notes after them.", "structure": {"cell": {"a": 6.758, "b": 8.831, "c": 4.727, "beta": 102.09}, "sites": [["Lu", "4g", 0, 0.3076, 0], ["Si", "4i", 0.22, 0, 0.4113], ["O", "2c", 0, 0, 0.5], ["O", "4i", 0.3846, 0, 0.7153], ["O", "8j", 0.2362, 0.1515, 0.2197]], "relaxed_in": "r²SCAN", "starting_structure": "a measured one from the Crystallography Open Database"}, "values": {"the_same_with_no_atom_moved_eV": 16.95, "element_as": "Si (space group Fd-3m)", "is_lower_by_another_search": true}, "ground_state": {"method": "r²SCAN", "program": "dft", "energy_above_hull_meV_per_atom": 0, "magnetic_order": "none"}, "notes_on_the_results": {"notes": ["Relaxing moves the nearest atoms: 4 O by 0.02 Å inwards on average. That counts only the distance from the site, and the whole move is up to 0.89 Å. The distances that shorten by 0.4 Å or more, to under 3.6 Å, are 1 O–O from 2.68 to 1.32 Å, 2 Lu–O from 3.78 to 3.24 Å, 2 Lu–O from 4.40 to 3.58 Å, 4 O–Si from 4.04 to 3.39 Å, 2 O–O from 3.08 to 2.63 Å and 2 O–O from 3.69 to 2.92 Å.", "The crystal's gap in r²SCAN is 5.31 eV, and the vacancy leaves 6.0 electrons in it, about 0.7 eV above the valence band (from 0.5 to 1.1 eV in this cell), and 2.0 empty states in it, about 2.2 eV above the valence band. Further filled levels lie up to about 0.2 eV above the valence band.", "Many real oxides, nitrides and halides trap a hole on one or two anions beside a cation's vacancy, and a functional without exact exchange tends to spread it. So such a vacancy's empty levels may lie much deeper in the gap, and nothing here shows that it is a shallow acceptor.", "A learned potential (PET-OMat) gave DFT its first guess. It also pushed the atoms around this vacancy to look for other minima, and the lowest that it reached in that way led DFT to a higher form. Six further starting structures for DFT had a new bond or two between the vacancy's anions. One of those gave the lowest form. Also relaxed: the same site from a pushed guess, 0.08 eV higher (its largest move is O's 1.74 Å, its shortest new contact is O–O at 1.42 Å and its highest filled level lies about 1.0 eV above the valence band); the same site from the undistorted crystal, 0.28 eV higher (its largest move is O's 0.86 Å, its shortest new contact is O–O at 1.47 Å and its highest filled level lies about 1.6 eV above the valence band); the same site from a starting structure with bonded anions, 0.51 eV higher (its largest move is O's 1.56 Å, its shortest new contact is O–O at 1.32 Å and its highest filled level lies about 1.0 eV above the valence band)."]}, "run_times": {"this_property": ["The learned potential PET-OMat, relaxations of a supercell with a vacancy (87 atoms, 1 defect position): 3.0 min on 16 vCPUs (Intel Xeon).", "r²SCAN relaxation in a fixed cell, 11 runs (9 k-points): from 49 s (88 atoms, 5 steps) to 4.8 min (87 atoms, 28 steps) on 16 vCPUs (AMD EPYC), summing to 24 min.", "r²SCAN single point, 21 runs (87 atoms): from 33 s (9 k-points) to 1.7 min (16 k-points, spin-polarised) on 16 vCPUs (AMD EPYC), summing to 24 min.", "r²SCAN single point, 2 runs (11 atoms): 8 s (72 k-points) and 10 s (128 k-points) on 4 vCPUs (AMD EPYC).", "r²SCAN single point, 2 runs (87 atoms, 9 k-points, spin-polarised): 4.7 to 5.1 min each on 16 vCPUs (AMD EPYC).", "Together these used 16 vCPU-hours.", "Its runs, timed or not, include those on the perfect crystal, but not any shared ones behind its element's energy."]}}